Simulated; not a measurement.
{"formula": "Er5Ge3C", "space_group": "P6_3/mcm", "property": "surface energy and work function", "of": {"face": "(1 0 -1 1)", "terminations": ["Er, with ErGe at 0.64 Å beneath it as cut", "C, with Er at 0.14 Å beneath it as cut"]}, "method": {"name": "r²SCAN on a slab", "program": "our DFT code", "known_error": "In our r²SCAN tests, work functions were 0.2 eV too low on average and up to 0.7 (37 faces of 16 crystals), and five elements' mean surface energies within 21% of measurement; compounds' are untested."}, "notes": ["The surface stress is rough: in our test on one face of a metal, it went from 0.8 to 1.9 N/m with the mesh and the thickness.", "The cut breaks 22.3 Er–Ge (2.97 to 3.58 Å), 3.7 Er–C (2.44 Å) and 2.5 Er–Er (3.20 Å) bonds per nm², for the two new faces together.", "The slab's two sides differ, so its energy and stress are their means, and any pair of numbers is in the order of the terminations.", "The slab is bare and stoichiometric. A learned potential (PET-OMat) chose its cut and starting positions, from which r²SCAN relaxed it, with its middle held. A reconstruction may have been missed, and no other thickness was tried.", "The remaining notes are on the crystal's structure and ground state.", "Er is calculated as trivalent, with its 4f electrons held in the core, so their moment and levels are left out. Its PAW file is pslibrary's, regenerated with an added f projector that was set by agreement with VASP."], "caution": "Some of these results are doubtful; see the notes after them.", "structure": {"cell": {"a": 8.357, "c": 6.41}, "sites": [["Er", "4d", "1/3", "2/3", 0], ["Er", "6g", 0.2199, 0, 0.25], ["Ge", "6g", 0.5895, 0, 0.25], ["C", "2b", 0, 0, 0]], "relaxed_in": "r²SCAN", "starting_structure": "a calculated one from the Materials Project", "slab": {"atoms": 54, "thickness_A": 14.4, "surface_cell": {"a": 8.36, "b": 10.53, "gamma": 66.6}}}, "values": {"mean_surface_energy_J_per_m2": 1.27, "work_function_eV": [3.03, 2.62], "mean_tensile_surface_stress_averaged_over_directions_N_per_m": 0.8, "outer_atoms_move_out_from_slab_middle_A": [{"Er": -0.26}, {"C": -1.39}]}, "ground_state": {"method": "r²SCAN", "program": "our DFT code", "energy_above_hull_meV_per_atom": 15, "magnetic_order_without_4f_moments": "none"}, "notes_on_the_results": {"notes": ["Relaxing forms new C–C bonds of 1.33 Å.", "It moves C atoms by up to 2.7 Å, so the values are of a face that has rearranged, and may no longer end as it was cut.", "Another cut of this face gives 1.23 J/m²."]}, "run_times": {"this_property": ["The learned potential PET-OMat, first guess at the structure, which DFT may not use (18 atoms): 8 s on 4 vCPUs (AMD EPYC).", "The learned potential PET-OMat, screening and relaxations of candidate slabs, 3 runs (at most 112 atoms): from 1.8 min (1 face) to 7.5 min (12 faces) on 16 vCPUs, summing to 13 min.", "Our DFT code, r²SCAN relaxation in a fixed cell (72 atoms, 15 k-points, cell with vacuum, 9 steps): 2.9 min on 16 vCPUs (AMD EPYC 9R45).", "Our DFT code, r²SCAN relaxation in a fixed cell (108 atoms, 12 k-points, cell with vacuum, 9 steps): 14 s on one H100 GPU.", "Our DFT code, r²SCAN single point, 2 runs (cell with vacuum): 8 s (72 atoms, 28 k-points) and 11 s (108 atoms, 24 k-points) on one H100 GPU.", "Our DFT code, r²SCAN single point, 2 runs: 3.3 min (18 atoms, 567 k-points) and 4.5 min (36 atoms, 308 k-points) on 4 vCPUs (Intel Xeon Platinum 8375C).", "Our DFT code, r²SCAN single point (36 atoms, 336 k-points): 1.7 min on 16 vCPUs (AMD EPYC).", "Our DFT code, r²SCAN relaxation in a fixed cell, 2 runs (cell with vacuum, 6 steps): 2.4 min (36 atoms, 30 k-points) and 6.0 min (54 atoms, 20 k-points) on 16 vCPUs (Intel Xeon).", "Our DFT code, r²SCAN single point, 3 runs: from 3.5 min (36 atoms, 63 k-points, cell with vacuum) to 6.0 min (54 atoms, 42 k-points, cell with vacuum) on 16 vCPUs (Intel Xeon), summing to 14 min.", "Together these used 11 vCPU-hours and 33 s of an H100.", "These runs were for 4 cuts of its faces together."]}}